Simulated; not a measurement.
{"formula": "C16H19BrN2O", "space_group": "P-1", "property": "spin–orbit splittings at the band edges", "method": {"name": "r²SCAN with spin–orbit coupling", "program": "dft", "known_error": "In our tests on 11 semiconductors with no atom heavier than tellurium, r²SCAN's split-off energies were typically 5% under the measured ones (in Carrier and Wei, arXiv:cond-mat/0403409), while its gaps are usually too narrow, and its spin splittings have had only one test against measurement (Sakano et al., arXiv:1205.3005)."}, "notes": ["The bands, and so the gap, were made self-consistent with spin–orbit coupling, with no atom moved.", "The crystal has an inversion, which with time reversal keeps every level twofold, so no band's spins are split.", "Coordinates of k are in the reciprocal axes of the conventional cell.", "The remaining notes are on the crystal's structure and ground state.", "In a crystal of molecules, the gap in r²SCAN+rVV10 was typically 35 to 45% narrower than by G₀W₀ in our tests."], "values": {"r²SCAN_gap_without_the_coupling_eV": 3.48, "r²SCAN_gap_with_the_coupling_eV": 3.48, "valence_top_at": "zone-boundary point k = (0, 0.5, 0)", "conduction_bottom_at": "near k = (0.17, −0.08, 0.25)", "valence_spin_splitting_meV": 0, "valence_spin_splitting_coefficient_α_eV_Å": 0, "conduction_spin_splitting_meV": 0, "conduction_spin_splitting_coefficient_α_eV_Å": 0}, "structure": {"cell": {"a": 6.758, "b": 10.378, "c": 10.643, "alpha": 108.13, "beta": 98.04, "gamma": 100.89}, "sites": [["C", "2i", 0.034, 0.0622, 0.3363], ["C", "2i", 0.0573, 0.647, 0.6614], ["C", "2i", 0.1774, 0.9037, 0.6792], ["C", "2i", 0.1861, 0.7941, 0.7472], ["C", "2i", 0.1889, 0.1543, 0.4675], ["C", "2i", 0.1843, 0.3085, 0.5101], ["C", "2i", 0.2265, 0.3713, 0.8543], ["C", "2i", 0.2606, 0.3409, 0.0826], ["C", "2i", 0.2693, 0.5552, 0.0814], ["C", "2i", 0.2741, 0.675, 0.0477], ["C", "2i", 0.2819, 0.4207, 0.2158], ["C", "2i", 0.2895, 0.5596, 0.2174], ["C", "2i", 0.3047, 0.8007, 0.1532], ["C", "2i", 0.3147, 0.375, 0.3348], ["C", "2i", 0.322, 0.6879, 0.322], ["C", "2i", 0.3305, 0.8073, 0.2886], ["H", "2i", 0.0162, 0.9528, 0.3278], ["H", "2i", 0.053, 0.5782, 0.7209], ["H", "2i", 0.0564, 0.3255, 0.5604], ["H", "2i", 0.1, 0.0714, 0.2503], ["H", "2i", 0.1293, 0.6035, 0.5774], ["H", "2i", 0.1328, 0.8287, 0.8423], ["H", "2i", 0.0632, 0.3386, 0.8055], ["H", "2i", 0.1591, 0.1179, 0.5507], ["H", "2i", 0.3044, 0.4562, 0.8252], ["H", "2i", 0.2207, 0.8691, 0.5806], ["H", "2i", 0.2578, 0.6715, 0.9439], ["H", "2i", 0.2951, 0.999, 0.7408], ["H", "2i", 0.3105, 0.8962, 0.1306], ["H", "2i", 0.327, 0.3747, 0.5805], ["H", "2i", 0.344, 0.1453, 0.4552], ["H", "2i", 0.3449, 0.7864, 0.772], ["H", "2i", 0.3457, 0.6924, 0.4265], ["H", "2i", 0.2976, 0.2841, 0.8213], ["H", "2i", 0.3581, 0.9081, 0.3681], ["O", "2i", 0.4843, 0.3578, 0.3763], ["N", "2i", 0.1547, 0.3572, 0.3957], ["N", "2i", 0.2539, 0.4198, 0.0001], ["Br", "2i", 0.2339, 0.1486, 0.0119]], "relaxed_in": "r²SCAN+rVV10", "starting_structure": "a measured one from the Crystallography Open Database"}, "ground_state": {"method": "r²SCAN+rVV10", "program": "dft", "energy_above_hull_meV_per_atom": 181, "magnetic_order": "none"}, "notes_on_the_results": {"notes": ["Without the coupling, neither edge is a threefold level that lies clear of the other bands, so no split-off energy is given.", "The remaining notes are on the crystal's structure and ground state.", "Its volume ends 8% smaller than in the measured structure from which it began. The calculation leaves out thermal and zero-point expansion."]}, "run_times": {"this_property": ["r²SCAN single point, 2 runs (78 atoms): 15 s (60 k-points) and 17 s (16 k-points) on 16 vCPUs.", "r²SCAN single point with band energies, 3 runs (78 atoms, 16 k-points): from 16 s (bands at 52 k-points) to 59 s (bands at 78 k-points) on 16 vCPUs, summing to 1.8 min.", "r²SCAN+SOC single point with band energies (78 atoms, 16 k-points, with a search for the band edges over many further k-points): 27 s on 16 vCPUs (AMD EPYC).", "Together these used 45 vCPU-minutes."]}}